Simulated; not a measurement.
{"formula": "NiPd2Pt", "space_group": "P4/mmm", "property": "magnetic ground state among collinear orders", "method": {"name": "r²SCAN", "program": "dft", "known_error": "On metals of V to Ni other than oxides and halides in our tests, it told rightly whether a magnet has a net moment or is an antiferromagnet in 82 of 96, made strong magnets' net moments 14% too large on average, and gave moments to 13 of 22 that have no magnetic order. Its competing phases and elements may have used any of our builds. Put on one zero, their energies agreed within 0.13 meV per atom in nine of ten, but about one magnetic run in fifty ended in another state."}, "notes": ["The moments are spins alone, and a site's is that within a sphere whose radius is about 0.4 of its atom's shortest bond.", "The values with spin–orbit coupling rest on a further run, with no atom moved and the spins started along c. All the others leave it out.", "Moments that are too large can reverse the polarisation's sign, as they do in iron.", "In our tests r²SCAN made most magnetic metals' net moments too large, a few by over half. A weak moment can be several times too large, and even a large one may not be real."], "caution": "Some of these results are doubtful; see the notes after them.", "values": {"magnetic_order": "ferromagnetic", "kind_of_order_is_decided_in_this_method": true, "net_moment_μB_per_formula_unit": 1.88, "magnetisation_T": 0.39, "site_moments_μB": {"Ni": 1.01, "Pd": 0.32, "Pt": 0.36}, "spin_polarisation_at_fermi_level_percent": -58, "with_spin_orbit": {"sizes_of_spin_moments_μB": {"Ni": 0.98, "Pd": 0.28, "Pt": 0.33}, "net_spin_moment_μB_per_formula_unit": 1.75}, "without_it_on_the_same_k_points": {"sizes_of_spin_moments_μB": {"Ni": 1.0, "Pd": 0.3, "Pt": 0.35}, "net_spin_moment_μB_per_formula_unit": 1.84}, "list_of_orders": [{"order": "parallel spins", "energy_meV_per_magnetic_atom": 0}, {"order": "spins opposed in 1/3 of the Ni–Ni pairs at 3.83 Å (no moment on Pt)", "energy_meV_per_magnetic_atom": 6.8}, {"order": "spins opposed in half of the Ni–Ni pairs at 3.83 Å (no moment on Pt)", "energy_meV_per_magnetic_atom": 11.0}, {"order": "spins opposed in 2/3 of the Ni–Ni pairs at 3.83 Å (no moment on Pt)", "energy_meV_per_magnetic_atom": 21}]}, "structure": {"cell": {"a": 3.832, "c": 3.836}, "sites": [["Ni", "1a", 0, 0, 0], ["Pd", "2e", 0, 0.5, 0.5], ["Pt", "1c", 0.5, 0.5, 0]], "relaxed_in": "r²SCAN", "starting_structure": "a calculated one from the Alexandria database"}, "ground_state": {"method": "r²SCAN", "program": "dft", "energy_above_hull_meV_per_atom": 55}, "notes_on_the_results": {"notes": ["By their coarse meshes of k-points, the list's energies can be several meV off.", "The polarisation is averaged over about 0.1 eV, and is negative since it favours the minority spin.", "The crystal lies 55 meV per atom above another structure of this formula, one built by analogy with a form of CoPd₂Pt, in space group P4mm.", "This is the lowest state found from nine collinear starts. The list's distances and energies, per Ni, are from rougher runs with fewer k-points, on the structure relaxed from parallel spins. With the two compared states relaxed and with the full k-points, the best other state of short period lies 5.9 meV per Ni higher. An order that turns over less often, as with two layers up and two down, or unevenly, as with one spin in four, lies closer to parallel spins, at +5.2 meV per Ni with the full k-points, but isn't counted as the best other state. The list leaves out further states, from +38 up."]}}